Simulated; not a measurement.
{"formula": "TiTaC2", "space_group": "P4/mmm", "property": "core-level shift in X-ray photoemission", "of": {"line": "C 1s", "reference": "graphite, in space group 194"}, "method": {"name": "r²SCAN without spin–orbit coupling, with a core electron lifted to the Fermi level on one atom in a supercell of 32 atoms, and the valence electrons relaxed (ΔSCF). Our own script subtracts the reference crystal's result", "program": "VASP 6.6.1", "known_error": "In our tests on 43 lines of metals it missed the measured shifts by 0.3 eV on average, and Pd's and Pt's in intermetallics were about 0.6 too high."}, "notes": ["The sites of C are numbered as the structure lists them, and a value without a site is the mean over its atoms.", "A positive shift is a higher binding energy than the reference's. The initial-state part is from the level's depth in the ground state, and the screening part is positive where the hole is screened less well than in the reference. Satellites, vibrations and surfaces are left out.", "The level's depth is from the crystal's own cell, and the screening part from two runs of the supercell with the same settings, with the hole and without. There the hole's atom is a species of its own, and the others may have softer PAW files.", "The reference was calculated at its measured structure."], "structure": {"cell": {"a": 3.115, "c": 4.391}, "sites": [["Ti", "1a", 0, 0, 0], ["Ta", "1d", 0.5, 0.5, 0.5], ["C", "1b", 0, 0, 0.5], ["C", "1c", 0.5, 0.5, 0]], "relaxed_in": "r²SCAN", "starting_structure": "an ordered model of a disordered alloy, made by putting other elements into a structure from the Materials Project or the Crystallography Open Database and relaxing it with the learned potential PET-OMat"}, "values": {"binding_energy_from_the_fermi_level_eV": 282.24, "binding_energy_shift_eV": -2.16, "initial_state_part_eV": -0.78, "screening_part_eV": -1.39, "binding_energy_from_the_fermi_level_by_site_eV": {"C1": 282.39, "C2": 282.08}, "binding_energy_shift_by_site_eV": {"C1": -2.01, "C2": -2.31}, "initial_state_part_by_site_eV": {"C1": -0.67, "C2": -0.88}, "screening_part_by_site_eV": {"C1": -1.34, "C2": -1.44}, "counted_from": "the Fermi level", "reference_counted_from": "the Fermi level"}, "ground_state": {"method": "r²SCAN", "program": "our DFT code", "energy_above_hull_meV_per_atom": 0, "magnetic_order": "none"}, "repeats": [{"of": "a core-hole calculation", "report": ["Binding energies of C 1s by our DFT code in r²SCAN, with a hole in the same supercell and on the same scale: C1 282.40, C2 282.10 eV. Their zero is corrected by VASP's finer mesh of k-points, so this doesn't check where that lies. Less VASP's initial-state estimate, they leave a mean screening shift of −1.37 eV. Whether the crystal is treated as a metal is taken from VASP."], "run_times": {"this_calculation": ["Our DFT code, r²SCAN ΔSCF core-level binding energy from a ground state and a core-hole run, 3 runs: from 16 s (32 atoms, 4×4×4 k-mesh) to 52 s (96 atoms, 48 k-points) on 16 vCPUs (AMD EPYC), summing to 84 s."]}}], "run_times": {"this_property": ["Its runs, timed or not, include those on its reference."]}}